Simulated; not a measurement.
{"material": "amorphous Hf₅₃Ta₄₇ oxide", "family": "amorphous high-κ oxides", "design": {"base": "Hf", "second": "Ta", "second_percent": 47, "third": null, "third_percent": 0, "fourth": null, "fourth_percent": 0, "nitrogen": 0}, "nominal_atomic_percent": {"Hf": 16.38, "O": 69.09, "Ta": 14.53}, "method": "One cell of this glass, which learned potentials quenched from the melt and DFT then relaxed. One cell's values scatter about the glass's. Springs kept the hot anions from pairing. So fast a quench leaves more disorder than a real glass has, and the composition may really crystallise or unmix. VASP then calculated the cells in r²SCAN+rVV10 at one k-point, without spin. A cell counts as relaxed if no force is over 0.15 eV/Å. A learned potential proposes how the ions follow a strain or a field, and directions in which it slides are pinned. That can leave one cell's modulus a fifth too high. The moduli are Voigt's averages, an upper bound. Neighbours are counted within 1.32 times the cation's usual distance to its three nearest anions, and their means are over the cations. The mean bond length averages each kind of bond's median. The formation energy is from the elements' crystals and molecules, whose runs had their own cutoff and k-meshes, with no correction. The electrons' responses are plain r²SCAN's. The spectrum is of independent electrons on a finer mesh, with the empty bands raised by HSE06's shift. Tauc's line is fitted where α is 30,000 to 200,000 per cm, and no gap is given where it ends well below the cells' lowest transitions. The index is at 633 nm, from ε∞ in a finite field, with that spectrum's dispersion.", "check_against_measurements": {"summary": "Against measurements on dense films and bulk glasses of oxides and oxynitrides, this method's mean error, and its root-mean-square error in a change, were: density 1% low and 5% (45 cases); Young's modulus 18% low and 21% (29 cases); index 1% high and 3% (34 cases); dielectric constant κ 3% low and 37% (76 cases); Tauc gap 13% low and 23% (31 cases, and 1 with no value). Over amorphous materials of all sorts, they were 1% high and 2% for 50 bond lengths, and 1% high and 13% for 53 coordination numbers. No formation energy or thermal conductivity was compared.", "properties": {"density": {"bar": "met", "least_change_taken_as_resolved": "12%"}, "Young's modulus": {"bar": "missed, with an error in a change of 21% (23% among films), against a bar of 11% and 64% for predicting no change", "least_change_taken_as_resolved": "26%"}, "refractive index": {"bar": "missed, with an error in a change of 4.1% among films, against a bar of 3.5% and 19% for predicting no change", "least_change_taken_as_resolved": "7%"}, "dielectric constant κ": {"bar": "missed, with an error in a change of 37% (45% among films), against a bar of 15% and 90% for predicting no change", "least_change_taken_as_resolved": "57%"}, "Tauc gap": {"bar": "missed, with an error in a change of 23%, against a bar of 9% and 39% for predicting no change", "least_change_taken_as_resolved": "26%"}, "mean bond length": {"bar": "missed, with an error in a change of 2.7% among films, against a bar of 2% and 22% for predicting no change", "least_change_taken_as_resolved": "4%"}, "mean coordination number": {"bar": "missed, with an error in a change of 13% (15% among films), against a bar of 10% and 69% for predicting no change", "least_change_taken_as_resolved": "17%"}}}, "atoms_in_the_cell": {"Hf": 16, "O": 67, "Ta": 14}, "density_g_per_cm3": 8.413, "youngs_modulus_gpa": 93.893, "mean_coordination": 5.9, "mean_bond_length_angstrom": 2.043, "formation_energy_ev_per_atom": -3.351, "bulk_modulus_gpa": 78.934, "shear_modulus_gpa": 36.064, "failures": [], "structure_from_the_learned_potential": {"cubic_cell_side_angstrom": 10.899, "positions_angstrom": {"Hf": [[8.998, 2.167, 10.492], [3.878, 1.921, 1.692], [4.858, 3.079, 6.072], [9.48, 5.743, 0.786], [4.293, 6.28, 4.722], [4.006, 9.971, 3.532], [9.175, 8.991, 0.358], [6.978, 9.896, 2.804], [4.037, 5.485, 1.338], [6.232, 0.606, 10.804], [6.908, 3.817, 1.588], [0.731, 5.489, 3.263], [0.464, 8.687, 8.566], [1.453, 8.432, 1.26], [3.585, 3.124, 9.35], [7.136, 0.445, 5.726]], "O": [[5.186, 7.416, 6.393], [8.175, 7.177, 10.592], [0.536, 5.015, 1.301], [8.21, 0.612, 3.762], [8.158, 3.43, 3.2], [3.212, 3.43, 4.817], [5.377, 8.877, 2.642], [2.11, 4.514, 8.717], [7.396, 7.941, 7.248], [2.93, 4.207, 0.155], [6.271, 10.418, 7.293], [5.705, 8.15, 9.349], [5.729, 4.836, 0.076], [2.534, 9.746, 2.216], [0.378, 3.621, 3.984], [4.098, 1.192, 6.311], [3.315, 1.096, 3.574], [2.309, 10.058, 5.204], [8.491, 4.06, 0.165], [3.243, 5.582, 6.461], [1.85, 9.137, 10.217], [4.909, 3.618, 2.203], [8.305, 6.486, 5.333], [7.555, 5.793, 1.757], [3.689, 9.723, 7.786], [5.798, 10.627, 4.483], [10.834, 10.017, 1.329], [2.439, 0.761, 0.38], [3.102, 5.613, 3.143], [10.552, 8.797, 4.938], [10.503, 5.212, 9.932], [1.398, 1.628, 5.926], [1.109, 7.554, 3.057], [0.246, 4.572, 6.863], [6.01, 6.417, 3.661], [1.096, 6.277, 5.175], [5.06, 7.105, 0.748], [9.667, 2.682, 8.599], [7.532, 10.175, 0.785], [1.699, 7.933, 6.796], [9.828, 9.446, 9.503], [9.845, 2.043, 1.681], [2.427, 6.697, 0.576], [9.684, 6.015, 2.986], [5.241, 0.463, 1.899], [10.608, 7.507, 0.556], [4.617, 10.396, 10.127], [4.809, 3.492, 7.959], [10.09, 7.719, 7.343], [7.29, 1.997, 0.967], [8.778, 10.298, 6.409], [1.414, 6.845, 8.943], [6.356, 5.828, 8.591], [10.864, 1.305, 10.579], [4.726, 2.119, 10.689], [1.866, 2.432, 2.103], [0.258, 1.027, 3.475], [2.816, 1.417, 8.614], [9.42, 2.3, 5.586], [3.439, 8.068, 4.411], [8.295, 8.291, 2.207], [7.681, 8.689, 4.45], [8.185, 4.646, 7.143], [5.709, 4.988, 5.754], [1.312, 10.446, 8.072], [6.623, 2.301, 5.855], [7.651, 1.081, 9.541]], "Ta": [[1.604, 5.927, 7.138], [2.871, 10.655, 9.69], [2.521, 0.316, 6.705], [7.857, 6.865, 3.446], [1.385, 5.42, 10.346], [9.629, 3.52, 7.011], [6.893, 6.06, 6.819], [0.603, 0.968, 1.397], [1.843, 2.308, 4.167], [1.435, 8.257, 4.888], [8.933, 8.508, 6.068], [9.385, 2.075, 3.625], [6.356, 6.61, 10.394], [5.405, 8.848, 7.656]]}}, "structure_relaxed_by_dft": {"cubic_cell_side_angstrom": 10.844, "positions_angstrom": {"Hf": [[8.959, 2.129, 10.444], [3.851, 1.91, 1.694], [4.836, 3.081, 6.041], [9.436, 5.709, 0.725], [4.247, 6.24, 4.713], [4.009, 9.934, 3.516], [9.12, 8.939, 0.316], [6.962, 9.872, 2.78], [4.016, 5.456, 1.374], [6.201, 0.597, 10.731], [6.864, 3.775, 1.581], [0.712, 5.456, 3.25], [0.461, 8.652, 8.515], [1.444, 8.397, 1.247], [3.616, 3.141, 9.321], [7.124, 0.469, 5.712]], "O": [[5.167, 7.393, 6.363], [8.2, 7.147, 10.466], [0.537, 4.984, 1.298], [8.162, 0.627, 3.747], [8.125, 3.468, 3.18], [3.169, 3.458, 4.81], [5.369, 8.827, 2.62], [2.138, 4.503, 8.68], [7.367, 7.9, 7.222], [2.911, 4.167, 0.195], [6.255, 10.385, 7.288], [5.762, 8.125, 9.361], [5.639, 4.76, 0.063], [2.459, 9.748, 2.246], [0.291, 3.579, 3.963], [4.097, 1.197, 6.296], [3.307, 1.115, 3.586], [2.304, 10.029, 5.171], [8.433, 4.023, 0.147], [3.245, 5.562, 6.46], [1.833, 9.096, 10.16], [4.884, 3.598, 2.229], [8.212, 6.43, 5.276], [7.452, 5.811, 1.595], [3.67, 9.69, 7.764], [5.777, 10.553, 4.49], [10.754, 9.934, 1.316], [2.447, 0.773, 0.391], [3.012, 5.572, 3.144], [10.489, 8.783, 4.892], [10.463, 5.122, 9.856], [1.365, 1.632, 5.924], [1.067, 7.507, 3.022], [0.259, 4.537, 6.819], [5.912, 6.307, 3.548], [1.098, 6.261, 5.141], [5.019, 7.07, 0.746], [9.656, 2.646, 8.583], [7.534, 10.156, 0.774], [1.688, 7.924, 6.752], [9.761, 9.433, 9.409], [9.805, 2.016, 1.682], [2.427, 6.668, 0.588], [9.578, 5.971, 2.925], [5.215, 0.45, 1.915], [10.588, 7.458, 0.498], [4.611, 10.321, 10.069], [4.845, 3.481, 7.929], [10.054, 7.627, 7.288], [7.261, 1.965, 0.977], [8.741, 10.226, 6.386], [1.398, 6.815, 8.904], [6.305, 5.799, 8.585], [10.829, 1.264, 10.529], [4.726, 2.11, 10.656], [1.85, 2.439, 2.117], [0.263, 1.003, 3.472], [2.834, 1.443, 8.576], [9.333, 2.247, 5.592], [3.426, 8.033, 4.358], [8.229, 8.238, 2.151], [7.649, 8.609, 4.397], [8.151, 4.625, 7.141], [5.675, 4.971, 5.711], [1.305, 10.43, 8.059], [6.601, 2.326, 5.786], [7.592, 1.094, 9.456]], "Ta": [[1.586, 5.911, 7.105], [2.862, 10.612, 9.628], [2.518, 0.327, 6.687], [7.774, 6.813, 3.382], [1.396, 5.388, 10.309], [9.587, 3.483, 7.0], [6.854, 6.023, 6.808], [0.62, 0.925, 1.407], [1.826, 2.301, 4.167], [1.429, 8.247, 4.834], [8.892, 8.442, 6.017], [9.355, 2.103, 3.618], [6.363, 6.532, 10.411], [5.414, 8.803, 7.669]]}}, "run_times": ["melt and quench on the learned potential PET-MAD-S 1.6, 4 runs (97 atoms): 7,103 to 10,073 s each on 4 vCPUs (AMD EPYC).", "r²SCAN+rVV10 relaxation in VASP, 6 runs (97 atoms): 545 to 3,005 s each on 16 vCPUs (AMD EPYC, Intel Xeon).", "r²SCAN response to a field in VASP, 4 runs (97 atoms): 885 to 1,838 s each on 16 vCPUs (AMD EPYC, Intel Xeon).", "r²SCAN+rVV10 force constants in VASP, 4 runs (97 atoms): 678 to 1,033 s each on 16 vCPUs (AMD EPYC).", "r²SCAN+rVV10 elastic constants in VASP, 6 runs (97 atoms): 747 to 1,213 s each on 16 vCPUs (AMD EPYC, Intel Xeon).", "HSE06 levels in VASP, 4 runs (97 atoms): 205 to 305 s each on 16 vCPUs (AMD EPYC, Intel Xeon).", "r²SCAN optical spectrum in VASP, 4 runs (97 atoms): 444 to 608 s each on 16 vCPUs (Intel Xeon).", "melt and quench on the learned potential PET-MAD-S 1.6 (with VASP's single points, to correct its pressure), 2 runs (97 atoms): 3,775 to 5,157 s each on 4 vCPUs (AMD EPYC, Intel Xeon)."]}